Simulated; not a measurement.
{"step": "CH3NC(CH3)N* → CH3NC(CH2)N* + H*", "face": "NiAl(100)", "about": "Part of a network of reactions for the thermal atomic layer deposition of NiAl on itself. The slab was cut from the crystal at rev-vdW-DF2's lattice (a = 2.881 Å), and is 8.6 Å thick, with its lowest 57% of atoms held and Al outermost. In rev-vdW-DF2 its surface energy is 26% above that of the lowest face that was tried, (110), at chemical potentials midway between those of the film's equilibria with its two neighbouring solids. In rev-vdW-DF2's tests of this slab with Cl, CO and an adatom, a finer k-mesh than the energies' moved an energy of adsorption by up to 0.02 eV (1.4%), a wider cell (where the site was the same) by 0.007 eV (0.4%), and more held layers by 0.03 eV (1.9%), where the percentages are of those energies' mean size.", "method": "Plane-wave PAW DFT in our DFT code. rev-vdW-DF2 made the structures and vibrations, from starts that learned potentials proposed, and r²SCAN+rVV10, optB88-vdW and RPBE are single points on those structures. optB88-vdW is close kin to rev-vdW-DF2, so their agreement shows little, and RPBE has no dispersion, so it binds large fragments too weakly. A star marks what is adsorbed. Each fragment is alone in its cell on a clean face, where a film that grows is crowded and rough. Energies are electronic, with no zero-point energy unless they say so. The slab is Al48Ni36, with its lowest 48 atoms held, in a cell of 1.00 nm² by 25 Å, with a dipole correction. Its k-mesh is 2×2 shifted for structures and 3×3 shifted for energies, which are extrapolated from a Gaussian smearing of 0.2 eV. Each energy had a search for lower electronic states. rev-vdW-DF2's also tested for a magnet, and the other methods have spin only where it found one. Wavenumbers are with the slab held still, so by the reduced mass the stretch of a bond to one of its atoms is too low, by up to about half where that atom is much the lighter. Reactants and products are each at their lowest found, and apart, from runs that aren't among those timed here. Atoms count as bonded within 1.22 times the sum of their covalent radii plus 0.1 Å, and hollows of different stacking aren't told apart.", "search": "The learned potential PET-MAD began 18 scans and 40 guesses with the bonds half made, and refined the lowest, which it also tried at 24 other places. Another learned potential climbed from 32 copies of the lowest tops. DFT tried 3 of the lowest paths, and a lower one may exist. Moves between sites and conformers are taken to be faster than the step. One calculator jumped between all these structures, which is the likely cause of any warning on its trajectory's energy.", "known_errors": ["Against 15 barriers of small molecules on Ru, Rh, Ir and NiAl, derived from measurements (three are those of functionals that match molecular beams, one of them RPBE), the mean absolute error was 0.41 eV (46% of the mean size) in rev-vdW-DF2, 0.50 (55%) in r²SCAN+rVV10, 0.35 (39%) in optB88-vdW and 0.16 (18%) in RPBE. On average rev-vdW-DF2 put the 7 from the gas 0.56 eV (77%) too low, the 5 splittings on the surface 0.29 eV (31%) too low and the 3 recombinations 0.28 eV (22%) too high. In rev-vdW-DF2, 29 differences between them of over 0.2 eV (0.87 on average) were 58% off, and 86% had the right sign. So rev-vdW-DF2 missed our pass mark (0.2 eV and 25%, with differences under 50% off and 85% right in sign). RPBE met it. Trends between faces are barely tested. No measured case had a halogen, a precursor or a large ligand, or was on Mo or a silicide.", "A random 162 steps were searched again on PET-MAD alone, about three times as hard and from another seed. In rev-vdW-DF2 its top was over 0.1 eV lower (about 14% of a typical barrier) in 24, and that much higher in 11. Only 10 of the lower ones were converged saddles that lead to the products, and those were at most 0.5 eV lower.", "As a test of the program alone, VASP made r²SCAN+rVV10 single points on the same structures for 1099 steps of smaller fragments without spin. Its barriers differed from our DFT code's by a mean 0.004 eV (0.6% of their mean size), and by at most 0.03."], "outcome": "The top is a saddle that was converged on DFT's forces, with a negative curvature along its mode. DFT relaxations from its two sides gave the structures before and after it. Those could stop at 0.05 eV/Å, so either may be a shelf and no true minimum.", "top_above_the_reactants_eV": {"rev-vdW-DF2": 1.11, "r²SCAN+rVV10": 1.25, "optB88-vdW": 1.09, "RPBE": 1.25, "range": "0.16 eV, 14% of their mean size (0.16 eV without RPBE)"}, "reaction_energy_eV": {"rev-vdW-DF2": -0.55, "r²SCAN+rVV10": -0.6, "optB88-vdW": -0.59, "RPBE": -0.34, "range": "0.26 eV, 50% of their mean size (0.05 eV without RPBE)", "signs": "agree"}, "rates": {"about": "By transition-state theory, at kT/h over the highest in free energy of the top and the two sides, with no tunnelling, diffusion or count of equivalent paths. Where two fragments meet, a constant is per site, and is to be multiplied by both coverages. The adsorbate's atoms vibrate harmonically on a rigid slab, with imaginary modes and those under 50 cm⁻¹ raised to that, which understates the entropy of what is loosely bound.", "°C": [200, 300, 400], "forward": {"rev-vdW-DF2_zero_point_change_to_the_top_eV": -0.18, "rev-vdW-DF2_prefactor_over_the_top_at_300_°C_per_s": "1.3e+12", "log10_rate_constant_per_s": {"rev-vdW-DF2": [2.2, 4.0, 5.3], "r²SCAN+rVV10": [0.7, 2.8, 4.2], "optB88-vdW": [2.5, 4.2, 5.4], "RPBE": [0.7, 2.8, 4.2], "range": [1.8, 1.4, 1.2], "range_without_RPBE": [1.8, 1.4, 1.2]}}, "backward": {"rev-vdW-DF2_zero_point_change_to_the_top_eV": -0.06, "rev-vdW-DF2_prefactor_over_the_top_at_300_°C_per_s": "1.3e+13", "log10_rate_constant_per_s": {"rev-vdW-DF2": [-4.0, -1.0, 1.2], "r²SCAN+rVV10": [-6.1, -2.7, -0.3], "optB88-vdW": [-4.3, -1.2, 1.0], "RPBE": [-3.3, -0.4, 1.7], "range": [2.8, 2.3, 2.0], "range_without_RPBE": [2.1, 1.7, 1.5]}}}, "in_rev-vdW-DF2": {"apart": {"CH3NC(CH3)N*": "N to 1 Al; N to 2 Al", "CH3NC(CH2)N*": "C to 1 Al; N to 2 Al; N to 1 Al", "H*": "H to 1 Al"}, "along_the_path": {"before": {"eV_against_the_top_on_the_structures_mesh": -1.11, "parting_C7–H9_Å": 1.1, "bonded": "N to 1 Al; N to 2 Al"}, "top": {"eV_against_the_top_on_the_structures_mesh": 0.0, "parting_C7–H9_Å": 1.76, "bonded": "N to 1 Al; H to 1 Al; N to 2 Al"}, "after": {"eV_against_the_top_on_the_structures_mesh": -0.3, "parting_C7–H9_Å": 2.9, "bonded": "N to 1 Al; H to 1 Al; N to 2 Al"}}, "at_the_top": {"bonds_to_the_slab_Å": {"N5–Al(s)": [1.91], "H9–Al(s)": [1.73], "N11–Al(s)": [1.88, 1.91]}, "own_bonds_Å": {"C1–N5": 1.46, "N5–C6": 1.38, "C6–C7": 1.4, "C6–N11": 1.37}, "bader_charge_e": -2.43, "bader_charges_e": {"C1": 0.32, "N5": -1.38, "C6": 0.86, "C7": -0.07, "N11": -1.76}, "work_function_eV": {"clean": 4.22, "with_it": 4.01}, "largest_move_of_a_slab_atom_Å": 0.15, "wavenumbers_cm-1": "688i 75 141 194 203 246 294 315 386 392 536 596 627 695 781 812 907 996 1060 1086 1103 1154 1308 1352 1406 1434 1451 1468 2879 2954 2991 3067 3163", "structure_Å": "C1 0.00 0.00 2.98; H2 0.22 -1.08 3.05; H3 0.94 0.52 2.75; H4 -0.35 0.35 3.96; N5 -0.98 0.31 1.94; C6 -2.30 0.00 2.18; C7 -2.66 -1.03 3.05; H8 -3.71 -1.24 3.22; H9 -2.27 -2.16 1.75; H10 -1.95 -1.44 3.78; N11 -3.23 0.50 1.30; Al(s) -0.44 0.24 0.11; Al(s) -1.96 -2.30 0.06; Al(s) -2.84 1.81 0.02; Al(s) -4.32 -0.49 0.09"}}, "run_times": ["a search for a fragment's poses with the learned potential PET-MAD (95 atoms): 1,036 s on 16 vCPUs (Intel Xeon).", "a search for a step's saddles with the learned potential PET-MAD (95 atoms): 1,050 s on 16 vCPUs (AMD EPYC).", "rev-vdW-DF2 search for a saddle and its ends in our DFT code, with the learned potential PET-MAD choosing the steps (95 atoms): 1,901 s on 16 vCPUs (Intel Xeon).", "rev-vdW-DF2 relaxation of a slab in our DFT code (84 atoms): 53 s on 16 vCPUs (Intel Xeon).", "rev-vdW-DF2 single point on a slab in our DFT code, with a search for lower electronic states, 3 runs (84 to 95 atoms): 25 to 516 s each on 16 vCPUs (AMD EPYC, Intel Xeon).", "r²SCAN+rVV10 single point on a slab in our DFT code, with a search for lower electronic states, 2 runs (84 to 95 atoms): 180 to 214 s each on 16 vCPUs (Intel Xeon).", "optB88-vdW single point on a slab in our DFT code, with a search for lower electronic states, 2 runs (84 to 95 atoms): 37 to 40 s each on 16 vCPUs (AMD EPYC).", "RPBE single point on a slab in our DFT code, with a search for lower electronic states, 2 runs (84 to 95 atoms): 35 to 58 s each on 16 vCPUs (AMD EPYC, Intel Xeon).", "searches for saddles and their ends with a learned potential, and not DFT (95 atoms): 16 s on one shared H100.", "rev-vdW-DF2 force constants of an adsorbate by finite differences in our DFT code, 2 runs (95 atoms): 360 to 467 s each on 16 vCPUs (AMD EPYC)."]}